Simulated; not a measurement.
{"formula": "CaCo2AsN", "space_group": "Cmcm", "property": "electric field gradients and quadrupole couplings", "method": {"name": "r²SCAN", "program": "dft", "known_error": "In our tests on 74 crystals, none a known magnet or with a U, 83 quadrupole couplings lay typically 10% from the measured ones, but small ones can be far off, and in four salts with nearly degenerate d orbitals Fe's Mössbauer splittings were mostly 1.6 to 3 times too large."}, "notes": ["The gradients are for atoms at rest. Vzz is the tensor's principal value of largest size. A coupling is the size of eQVzz/h, for the isotope's tabulated quadrupole moment Q (Stone, IAEA, INDC(NDS)-0833, 2021).", "The gradients are those of the magnetic state, whose order, uneven filling of the orbitals or slight distortion can give a site a gradient or an asymmetry that the structure's symmetry forbids. Where it makes a site's atoms differ, the largest is given. An NQR line leaves out the hyperfine field of that order, which would split it.", "The remaining notes are on the crystal's structure and ground state.", "r²SCAN can give a metal moments that are too large, or that the real one lacks, and can choose the wrong order."], "caution": "Some of these results are doubtful; see the notes after them.", "structure": {"cell": {"a": 3.655, "b": 10.924, "c": 6.816}, "sites": [["Ca", "4c", 0, 0.4594, 0.25], ["Co", "8f", 0, 0.1593, 0.0507], ["As", "4c", 0, 0.7328, 0.25], ["N", "4a", 0, 0, 0]], "relaxed_in": "r²SCAN", "starting_structure": "a calculated one, made by putting other elements into a structure from the Materials Project or the Crystallography Open Database and relaxing it with the learned potential PET-OMat"}, "values": {"sites": {"Ca": {"Vzz_1e21_V_per_m2": 2.29, "asymmetry": 0.54, "isotope": "43Ca", "quadrupole_coupling_size_MHz": 2.26, "highest_NQR_line_MHz": 0.469}, "Co": {"Vzz_1e21_V_per_m2": 3.2, "asymmetry": 0.07, "isotope": "59Co", "quadrupole_coupling_size_MHz": 32.5, "highest_NQR_line_MHz": 6.97}, "As": {"Vzz_1e21_V_per_m2": -0.85, "asymmetry": 0.86, "Vzz_axis": "along c", "isotope": "75As", "quadrupole_coupling_size_MHz": 6.43, "highest_NQR_line_MHz": 3.59}, "N": {"Vzz_1e21_V_per_m2": -1.4, "asymmetry": 0.6, "isotope": "14N", "quadrupole_coupling_size_MHz": 0.691, "highest_NQR_line_MHz": 0.622}}}, "ground_state": {"method": "r²SCAN", "program": "dft", "energy_above_hull_meV_per_atom": 0, "magnetic_order": "antiferromagnetic"}, "notes_on_the_results": {"notes": ["By Löwdin's projections, As's p orbital along the axis of Vzz holds 1.32 electrons, and the two across it 1.30 each on average. These counts move charge from anions to cations, so they compare only between sites with like neighbours, and to about 0.03 electron. In our tests an imbalance of under 0.2 electron followed the gradient poorly.", "At Ca, Co and N, a coarser mesh of k-points may change the gradient by up to a quarter, or by 0.04 × 10²¹ V/m² where it is small.", "Where the asymmetry is near 1, Vzz's sign and axis say little."]}, "run_times": {"this_property": ["r²SCAN single point with electric field gradients, 2 runs (20 atoms, spin-polarised): 1.8 min (336 k-points) and 2.7 min (720 k-points) on 16 vCPUs (AMD EPYC).", "r²SCAN single point (20 atoms, 336 k-points, spin-polarised): 1.7 min on 16 vCPUs (AMD EPYC).", "Together these used 99 vCPU-minutes."]}}